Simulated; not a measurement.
{"property": "capture of carriers at a defect's level", "host": "wurtzite ZnO", "formula": "ZnO", "space_group": "P6_3mc", "defect": "Te on a site of O", "symbol": "Te_O", "level": "(+1/0)", "series": ["Capture at the levels of Te_O in wurtzite ZnO", "Capture at the (+1/0) level of Te_O in wurtzite ZnO, alone and with a neighbouring defect", "Capture at the (+1/0) level of defects on a site of O in wurtzite ZnO", "Capture at the (+1/0) level of Te on an anion's site, in several hosts"], "method": "Every value is calculated by DFT, and not measured, in our plane-wave PAW DFT code. Each is under its method's name: the screened hybrid HSE06; DD-r²SCAN, which is r²SCAN with a share of 1/ε∞ = 0.229 of unscreened exact exchange; the middle-range hybrid HISS; or plain r²SCAN, whose gap is too narrow. The cell has 140 sites, on r²SCAN's lattice, with one mean-value k-point and smooth cutoffs centred on 510 eV (HSE06 and HISS) and 540 eV (DD-r²SCAN and r²SCAN). Each charge's start came from a search of many sites, shapes and spins in r²SCAN and HSE06. HSE06 relaxed those starts. To find two states that a downhill path joins, one charge's structure is then given the other charge and relaxed. Each method relaxed both states at those spins, and followed each along the line through the minima, with closed shells kept unpolarised. Lower electronic states were searched for at both minima's structures, and not at the other points. The points take a looser SCF tolerance than the default, which moved a test's energy by under 0.2 meV. Where the carrier leaves its orbital on the defect, the difference of the two curves is extended as a straight line. Levels have Kumagai and Oba's correction (Phys. Rev. B 89, 195205), and count from that method's own band edges. The ions beyond the cell are added, as a second vibration that a point charge displaces, to the relaxation energies, Huang–Rhys factors, light, barriers and cross-sections. Cross-sections follow Alkauskas, Yan and Van de Walle (Phys. Rev. B 90, 075202), on each method's anharmonic curves. All take HSE06's electron–phonon coupling with the bands within 26 meV of the edge, uncorrected for the cell's charge, and a point charge's Sommerfeld factor at HSE06's harmonic mean mass. That analysis is by our own code. There is no spin–orbit coupling, dispersion term, vibrational entropy or narrowing of the gap by vibrations.", "lab_check": {"result": "This kind missed most of the marks that were set before it was compared with measurements. Only its levels passed. The figures are HSE06's, mostly for Si, Ge and GaN, and no gate oxide or silicon nitride was checked.", "levels": "Passed in HSE06 and DD-r²SCAN, and missed in the other two. 55 of 57 were found, and missed by 0.13 eV on average (10% of the gap), and by up to 0.67. DD-r²SCAN's missed by 0.13, HISS's by 0.18 and r²SCAN's by 0.28. Differences within a host missed by 0.14 eV, which is 90% of their mean size, though those over 0.2 eV had the right sign in 93% of pairs. The only three in oxides (Ga₂O₃ and ZnO) were all about 0.4 eV too shallow (34 to 71% of their depth). HSE06's gaps of GaN and AlN are 8% too narrow, and the other hybrids' 5 to 16% too wide. Oxides' gaps may be further off.", "relaxation_energies": "Missed. 20 were too large by 0.17 eV on average (53% of the measured mean), as an offset and not a factor, and the other hybrids' were larger still. In GaN about 0.07 eV of that comes from how the measured ones are defined. Changes within a host were good to 28%, and those over 0.1 eV had the right sign in 96% of pairs. Ten phonon energies were 37% too low, largely as they leave out the ions beyond the cell.", "light": "Missed. All 16 energies were too low, by 0.45 eV on average (17%; DD-r²SCAN's missed by 12% and HISS's by 11%) and by up to 1.3 in ZnO, though changes over 0.2 eV within a host all had the right sign. Ten widths in GaN were within 11% on average, but their order was unreliable.", "cross_sections": "Missed badly. 30 of 44 got a value. The 16 that release under three times their relaxation energy were off by a median factor of 10, and by up to 10⁵. The other 14 were off by a median factor of about 6,000, and by up to 10¹⁰ or more, nearly all too low, as were all 7 at attractive centres.", "barriers": "Missed. The cross-sections' own had a value for only 11, which missed by 0.02 eV on average, or as much as their size. Of the 16 classical barriers on the curves, 8 were under 0.1 eV, and the rest were 0.12 to 2.3 eV. So a high barrier or a small cross-section here doesn't show that the real capture is slow."}, "known_error": "A random sample, of 69 levels of 25 defects, was repeated in HSE06 in a cell about twice as large, at one k-point. In gaps over 2 eV the levels moved by 0.3% of the gap on average, the relaxation energies by 1.5% of their mean and the barriers by 5% of theirs. In narrower gaps those were 1.3%, 7% and 27%, the last mostly in a few cases. Cross-sections typically moved under twofold, but at worst by over 10⁵ (in Ge). By the later, fuller set of those repeats, about one in nine distances between the minima, and one in seven Huang–Rhys factors, moved by 10% or more. Searching 26 crossings in all coordinates changed their barriers by about 20% of their mean, and lowered 5 by over 0.1 eV. In a small cell, VASP's HSE06 repeated 172 sums of the two relaxation energies to 0.3% of their mean in the wider gaps, and to 0.5% in the narrower. In one more it ended in another electronic state, and was 55% higher. A barrier that rests on an extended curve is rough. Searching 47 defects again, with three times the random moves, found a state that was over 0.1 eV lower at 5 of their 154 stable charges (3%), all in oxides.", "definitions": "Q is the mass-weighted distance along the straight line from the higher charge's minimum (x = 0) to the lower's (x = 1). A charge's relaxation energy is its energy at the other's structure above its own minimum. Its phonon energy is from the cell's curvature along Q about that minimum, and its Huang–Rhys factor counts the phonons in its relaxation. A barrier on the curves is the least classical energy at which the two states meet, with the carrier at its band's edge. Tunnelling or a crossing off the line can make a real activation energy far lower, and a repulsive centre's field adds to it. Marcus's is (released − λ)²/4λ, for the mean relaxation energy λ, where the two are within twofold. A capture is inverted if it releases more than the final charge's relaxation energy. Light's energies are vertical ones, between the level and that band's edge. They're given where they lie in the gap and both charges keep the carrier on the defect, and don't show that it glows. A width is at half height, for a Gaussian. It takes one vibration along the line for all those in the cell, and so is narrower than they would give wherever soft and stiff ones both take part. A cross-section is for direct capture by many phonons alone, into one final structure, and is the coefficient over √(3kT/m), with the density-of-states mass. It leaves out capture through excited or hydrogen-like states, other vibrations, Auger capture and light, so a real one can be far larger. The carrier is taken to be in its band, though many oxides trap holes by themselves. A host's atom between the sites, with an empty site beside it, has sometimes just swung aside by about 1 Å, with its bonds whole. A small v is a vacancy.", "band_gap_eV": {"HSE06": 2.54, "DD-r²SCAN": 3.35, "HISS": 3.46, "r²SCAN": 1.26}, "level_above_valence_band_eV": {"HSE06": 0.87, "DD-r²SCAN": 1.29, "HISS": 1.29, "r²SCAN": 0.17}, "distance_between_the_minima_u½Å": {"HSE06": 2.64, "DD-r²SCAN": 2.63, "HISS": 2.69, "r²SCAN": 2.32}, "longest_move_of_an_atom_Å": {"HSE06": 0.2, "DD-r²SCAN": 0.21, "HISS": 0.23, "r²SCAN": 0.16}, "part_of_each_relaxation_energy_from_ions_beyond_the_cell_eV": 0.21, "states": [{"charge": 1, "net_spin_μB": 1, "structure_in_HSE06": "One Te lies on a 4-fold site of O, with 4 Zn at 2.51 to 2.64 Å and 2 O at 3.20 Å.", "relaxation_is_a_rough_one_from_an_extended_curve_in": "r²SCAN", "relaxation_energy_eV": {"HSE06": 0.59, "DD-r²SCAN": 0.63, "HISS": 0.69, "r²SCAN": 0.42}, "phonon_energy_meV": {"HSE06": 22, "DD-r²SCAN": 23, "HISS": 23, "r²SCAN": 19}, "Huang_Rhys_factor": {"HSE06": 20.0, "DD-r²SCAN": 21.0, "HISS": 23.0, "r²SCAN": 14.0}}, {"charge": 0, "net_spin_μB": 0, "structure_in_HSE06": "One Te lies on a 4-fold site of O, with 4 Zn at 2.47 to 2.50 Å.", "relaxation_energy_eV": {"HSE06": 0.63, "DD-r²SCAN": 0.68, "HISS": 0.74, "r²SCAN": 0.5}, "phonon_energy_meV": {"HSE06": 23, "DD-r²SCAN": 25, "HISS": 26, "r²SCAN": 22}, "Huang_Rhys_factor": {"HSE06": 21.0, "DD-r²SCAN": 22.0, "HISS": 23.0, "r²SCAN": 16.0}}], "electron_capture": {"reaction": "Te_O(+1) + e⁻ → Te_O(0)", "centre": "attractive", "energy_released_eV": {"HSE06": 1.67, "DD-r²SCAN": 2.06, "HISS": 2.17, "r²SCAN": 1.08}, "Marcus's_barrier_eV": {"HSE06": 0.46, "DD-r²SCAN": 0.77, "HISS": 0.75, "r²SCAN": 0.21}, "emitted_light_eV": {"HSE06": 1.04, "DD-r²SCAN": 1.39, "HISS": 1.43, "r²SCAN": 0.59}, "its_width_at_0_K_eV": {"HSE06": 0.37, "DD-r²SCAN": 0.38, "HISS": 0.39, "r²SCAN": 0.34}, "absorbed_light_that_frees_the_carrier_eV": {"HSE06": 2.26, "DD-r²SCAN": 2.69, "HISS": 2.86}, "doubts_on_the_cross_section": "An attractive centre often captures much faster through its hydrogen-like states.", "direct_multiphonon_cross_section_at_300_K_cm²": {"HSE06": 6.7e-21, "DD-r²SCAN": 9.4e-24, "HISS": 7.6e-24, "r²SCAN": 3.7e-18}, "its_range_among_the_hybrids_in_decades": 2.9, "in_HSE06": {"coupling_eV_per_u½Å": 0.0014, "coupling_taken_at": "Te_O(0)", "Sommerfeld_factor_at_300_K": 8.9, "coefficient_at_300_K_cm³_per_s": 1.6e-13, "cross_section_cm²": {"150 K": 1.2e-21, "450 K": 3.3e-20}, "its_activation_energy_near_300_K_eV": 0.09}}, "hole_capture": {"reaction": "Te_O(0) + h⁺ → Te_O(+1)", "centre": "neutral", "energy_released_eV": {"HSE06": 0.87, "DD-r²SCAN": 1.29, "HISS": 1.29, "r²SCAN": 0.17}, "barrier_rests_on_an_extended_curve_in": "HSE06, DD-r²SCAN and HISS", "barrier_on_the_curves_eV": {"HSE06": 0.04, "r²SCAN": 0.04}, "Marcus's_barrier_eV": {"HSE06": 0.03, "DD-r²SCAN": 0.15, "HISS": 0.12, "r²SCAN": 0.04}, "emitted_light_eV": {"HSE06": 0.29, "DD-r²SCAN": 0.66, "HISS": 0.61}, "its_width_at_0_K_eV": {"DD-r²SCAN": 0.35, "HISS": 0.37}, "absorbed_light_that_frees_the_carrier_eV": {"HSE06": 1.51, "DD-r²SCAN": 1.96, "HISS": 2.03, "r²SCAN": 0.67}, "doubts_on_the_cross_section": "With the coupling at Te_O(0) instead, HSE06 gives 7.5e-18 cm².", "direct_multiphonon_cross_section_at_300_K_cm²": {"HSE06": 3.1e-16, "DD-r²SCAN": 6.4e-18, "HISS": 1.8e-17, "r²SCAN": 1.4e-16}, "its_range_among_the_hybrids_in_decades": 1.7, "in_HSE06": {"coupling_eV_per_u½Å": 0.0055, "coupling_taken_at": "Te_O(+1)", "Sommerfeld_factor_at_300_K": 1.0, "coefficient_at_300_K_cm³_per_s": 2.8e-09, "cross_section_cm²": {"150 K": 3.2e-16, "450 K": 3.1e-16}, "its_activation_energy_near_300_K_eV": 0.0}}, "agreement_between_methods": {"the_level_lies": {"in the gap's lower half": "HSE06, DD-r²SCAN, HISS and r²SCAN"}, "the_lower_barrier_on_the_curves_is": {"the hole's": "HSE06, DD-r²SCAN, HISS and r²SCAN"}, "the_electron's_capture_is": {"inverted": "HSE06, DD-r²SCAN, HISS and r²SCAN"}, "the_hole's_capture_is": {"inverted": "HSE06, DD-r²SCAN and HISS", "not inverted": "r²SCAN"}, "range_of_λ_among_the_hybrids_as_percent_of_its_mean": 15}, "atoms_in_HSE06": {"orbital_that_takes_the_carrier": "By Löwdin's projections at x = 0.5 and one k-point, which can make like atoms differ, it has 57% on Te1 (mostly p), 7% on O1 (mostly p) and 6% on O2 (mostly p), and 4% on the half of the atoms that is furthest from the defect.", "bonds_and_near_distances_that_change_most_Å_from_+1_to_0": ["Zn4–O4 2.292 → 2.594", "Zn4–Te1 2.639 → 2.497", "Zn5–Te1 3.334 → 3.238", "Zn3–Te1 2.534 → 2.471", "O4–Zn7 2.056 → 2.003", "Zn6–O1 2.009 → 1.961"], "columns": "atom | place at x = 0, in Å from the defect's middle | move to x = 1, in Å | moments at x = 0 and 1, in μB | Bader charges likewise", "nearest_atoms": ["Te1 | 0.00 0.00 0.00 | 0.01 0.00 0.06 | 0.51 0.00 | -0.32 -0.68", "Zn1 | 2.02 -1.18 0.92 | -0.02 0.01 0.03 | 0.01 0.00 | 1.16 1.14", "Zn2 | 0.02 2.34 0.93 | -0.01 -0.04 0.03 | 0.02 0.00 | 1.17 1.14", "Zn3 | -2.04 -1.21 0.90 | 0.06 0.04 0.05 | 0.03 0.00 | 1.17 1.14", "Zn4 | -0.02 -0.01 -2.64 | 0.03 0.01 0.20 | 0.07 0.00 | 1.23 1.18", "O1 | 1.67 -0.97 -2.55 | 0.04 -0.03 -0.08 | 0.07 0.00 | -1.28 -1.30", "O2 | 0.02 1.93 -2.56 | 0.00 0.03 -0.06 | 0.06 0.00 | -1.28 -1.30", "Zn5 | 0.03 -0.01 3.33 | -0.01 -0.01 -0.04 | 0.01 0.00 | 1.31 1.32", "O3 | -1.63 -0.97 2.78 | -0.04 -0.02 0.09 | 0.05 0.00 | -1.28 -1.31", "O4 | 0.01 -0.01 -4.93 | 0.00 0.00 -0.10 | 0.00 0.00 | -1.32 -1.32", "Zn6 | 1.73 -1.00 -4.56 | -0.03 0.01 -0.03 | 0.01 0.00 | 1.30 1.30", "Zn7 | 0.01 -0.01 -6.99 | 0.00 0.00 -0.05 | 0.00 0.00 | 1.31 1.30"]}, "curves_in_HSE06": {"columns": "x | Q in u½Å | the cell's energy in eV above its own minimum, of Te_O(+1) | of Te_O(0). Brackets mark a point that the curve leaves out, as one charge's electrons are changing their state there or before it, and a dash one that wasn't obtained.", "points": ["-2.13 | -5.62 | 2.701 | 4.712", "-1.70 | -4.49 | 1.476 | 3.229", "-1.20 | -3.16 | 0.643 | 2.035", "-0.61 | -1.60 | 0.149 | 1.072", "0.00 | 0.00 | 0.000 | 0.425", "0.25 | 0.66 | 0.024 | 0.243", "0.50 | 1.32 | 0.095 | 0.110", "0.75 | 1.98 | 0.214 | 0.028", "1.00 | 2.64 | 0.378 | 0.000", "1.56 | 4.12 | (0.818) | 0.151", "2.11 | 5.57 | – | 0.616", "2.65 | 6.99 | – | 1.415", "3.20 | 8.44 | – | 2.615"]}, "host_crystal": {"primitive_cell_Å": ["3.2354 0.0000 0.0000", "-1.6177 2.8020 0.0000", "0.0000 0.0000 5.2115"], "supercell_matrix": [[2, 4, -1], [1, -3, -1], [-4, -3, -1]], "nearest_image_Å": 12.4, "means_over_directions_in_r²SCAN": {"optical_permittivity": 4.36, "static_permittivity": 9.08, "mean_longitudinal_optical_phonon_meV": 70}, "masses_of_one_band_and_valley_in_HSE06": {"electron": {"density_of_states": 0.25, "harmonic_mean": 0.25}, "hole": {"density_of_states": 1.7, "harmonic_mean": 0.7}}}, "run_times": ["HSE06 relaxation and search for lower electronic states in our DFT code, 3 runs (140 atoms): 17 to 29 s each on one H100.", "HSE06 in our DFT code: both charges' relaxations, the points of both curves, and the searches for lower electronic states (140 atoms): 169 s on one H100.", "HSE06 relaxation of the perfect supercell, and band edges in the primitive cell, in our DFT code (140 atoms): 13 s on one H200.", "HSE06 electron–phonon couplings with the band edges in our DFT code (140 atoms): 114 s on one H100.", "DD-r²SCAN in our DFT code: both charges' relaxations, the points of both curves, and the searches for lower electronic states (140 atoms): 229 s on one H100.", "DD-r²SCAN relaxation of the perfect supercell, and band edges in the primitive cell, in our DFT code (140 atoms): 17 s on one H200.", "HISS in our DFT code: both charges' relaxations, the points of both curves, and the searches for lower electronic states (140 atoms): 243 s on one H100.", "HISS relaxation of the perfect supercell, and band edges in the primitive cell, in our DFT code (140 atoms): 26 s on one H200.", "r²SCAN in our DFT code: both charges' relaxations, the points of both curves, and the searches for lower electronic states (140 atoms): 762 s on 32 vCPUs (AMD EPYC 9755).", "r²SCAN relaxation of the perfect supercell, and band edges in the primitive cell, in our DFT code (140 atoms): 12 s on 32 vCPUs (AMD EPYC)."]}